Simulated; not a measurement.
{"formula": "Mg30AlVO32", "space_group": "P4/mmm", "property": "electric field gradients and quadrupole couplings", "method": {"name": "r²SCAN+U (U = 1 eV on V)", "program": "dft", "known_error": "In our tests on 74 crystals, none a known magnet or with a U, 83 quadrupole couplings lay typically 10% from the measured ones, but small ones can be far off, and in four salts with nearly degenerate d orbitals Fe's Mössbauer splittings were mostly 1.6 to 3 times too large."}, "notes": ["The gradients are for atoms at rest. Vzz is the tensor's principal value of largest size. A coupling is the size of eQVzz/h, for the isotope's tabulated quadrupole moment Q (Stone, IAEA, INDC(NDS)-0833, 2021). A site's number counts its element's sites in the structure's order.", "The gradients are those of the magnetic state, whose order, uneven filling of the orbitals or slight distortion can give a site a gradient or an asymmetry that the structure's symmetry forbids. Where it makes a site's atoms differ, the largest is given. An NQR line leaves out the hyperfine field of that order, which would split it.", "The remaining notes are on the crystal's structure and ground state.", "In our tests on oxides, the gap in r²SCAN with a U missed measured ones by 0.5 eV on average, and was about as often too wide as too narrow.", "r²SCAN+U can choose the wrong magnetic order, or give one to a crystal that really has none."], "caution": "Some of these results are doubtful; see the notes after them.", "values": {"sites": {"Mg1": {"Vzz_1e21_V_per_m2": 0.083, "asymmetry": 0.0, "isotope": "25Mg", "quadrupole_coupling_size_MHz": 0.402, "highest_NQR_line_MHz": 0.121}, "Mg2": {"Vzz_1e21_V_per_m2": 0.58, "asymmetry": 0.0, "isotope": "25Mg", "quadrupole_coupling_size_MHz": 2.79, "highest_NQR_line_MHz": 0.836}, "Mg3": {"Vzz_1e21_V_per_m2": -1.14, "asymmetry": 0.8, "isotope": "25Mg", "quadrupole_coupling_size_MHz": 5.48, "highest_NQR_line_MHz": 1.5}, "Mg4": {"Vzz_1e21_V_per_m2": 1.08, "asymmetry": 0.14, "isotope": "25Mg", "quadrupole_coupling_size_MHz": 5.19, "highest_NQR_line_MHz": 1.55}, "Mg5": {"Vzz_1e21_V_per_m2": 0.2, "asymmetry": 0.81, "isotope": "25Mg", "quadrupole_coupling_size_MHz": 0.982, "highest_NQR_line_MHz": 0.268}, "Mg6": {"Vzz_1e21_V_per_m2": 0.44, "asymmetry": 0.42, "isotope": "25Mg", "quadrupole_coupling_size_MHz": 2.1, "highest_NQR_line_MHz": 0.61}, "Mg7": {"Vzz_1e21_V_per_m2": 0.36, "asymmetry": 0.15, "isotope": "25Mg", "quadrupole_coupling_size_MHz": 1.73, "highest_NQR_line_MHz": 0.516}, "Mg8": {"Vzz_1e21_V_per_m2": 0.47, "asymmetry": 0.34, "isotope": "25Mg", "quadrupole_coupling_size_MHz": 2.28, "highest_NQR_line_MHz": 0.67}, "Al": {"Vzz_1e21_V_per_m2": -4.73, "asymmetry": 0.0, "Vzz_axis": "along c (towards a neighbouring O)", "isotope": "27Al", "quadrupole_coupling_size_MHz": 16.8, "highest_NQR_line_MHz": 5.03}, "V": {"Vzz_1e21_V_per_m2": 0.85, "asymmetry": 0.0, "isotope": "51V", "quadrupole_coupling_size_MHz": 1.07, "highest_NQR_line_MHz": 0.228}, "O1": {"Vzz_1e21_V_per_m2": 0.183, "asymmetry": 0.0, "isotope": "17O", "quadrupole_coupling_size_MHz": 0.113, "highest_NQR_line_MHz": 0.034}, "O2": {"Vzz_1e21_V_per_m2": 1.32, "asymmetry": 0.0, "isotope": "17O", "quadrupole_coupling_size_MHz": 0.819, "highest_NQR_line_MHz": 0.246}, "O3": {"Vzz_1e21_V_per_m2": 0.22, "asymmetry": 0.7, "isotope": "17O", "quadrupole_coupling_size_MHz": 0.134, "highest_NQR_line_MHz": 0.037}, "O4": {"Vzz_1e21_V_per_m2": -0.074, "asymmetry": 0.22, "isotope": "17O", "quadrupole_coupling_size_MHz": 0.046, "highest_NQR_line_MHz": 0.014}, "O5": {"Vzz_1e21_V_per_m2": 0.39, "asymmetry": 0.04, "isotope": "17O", "quadrupole_coupling_size_MHz": 0.239, "highest_NQR_line_MHz": 0.072}, "O6": {"Vzz_1e21_V_per_m2": 2.0, "asymmetry": 0.41, "isotope": "17O", "quadrupole_coupling_size_MHz": 1.24, "highest_NQR_line_MHz": 0.361}, "O7": {"Vzz_1e21_V_per_m2": -0.58, "asymmetry": 0.67, "isotope": "17O", "quadrupole_coupling_size_MHz": 0.357, "highest_NQR_line_MHz": 0.1}, "O8": {"Vzz_1e21_V_per_m2": 0.27, "asymmetry": 0.21, "isotope": "17O", "quadrupole_coupling_size_MHz": 0.166, "highest_NQR_line_MHz": 0.049}}}, "structure": {"cell": {"a": 8.39, "c": 8.509}, "sites": [["Mg", "1a", 0, 0, 0], ["Mg", "1b", 0, 0, 0.5], ["Mg", "2e", 0, 0.5, 0.5], ["Mg", "2f", 0, 0.5, 0], ["Mg", "4j", 0.2495, 0.2495, 0], ["Mg", "4k", 0.2504, 0.2504, 0.5], ["Mg", "8s", 0.2502, 0, 0.2506], ["Mg", "8t", 0.2512, 0.5, 0.2508], ["Al", "1c", 0.5, 0.5, 0], ["V", "1d", 0.5, 0.5, 0.5], ["O", "2g", 0, 0, 0.249], ["O", "2h", 0.5, 0.5, 0.2116], ["O", "4i", 0, 0.5, 0.247], ["O", "4l", 0.2511, 0, 0], ["O", "4m", 0.2493, 0, 0.5], ["O", "4n", 0.2577, 0.5, 0], ["O", "4o", 0.2424, 0.5, 0.5], ["O", "8r", 0.2502, 0.2502, 0.2495]], "relaxed_in": "r²SCAN+U (U = 1 eV on V)", "starting_structure": "a calculated one from the Materials Project"}, "ground_state": {"method": "r²SCAN+U", "program": "dft", "energy_above_hull_meV_per_atom": 54, "magnetic_order": "antiferromagnetic"}, "notes_on_the_results": {"notes": ["By Löwdin's projections, Al's p orbital along the axis of Vzz holds 0.51 electrons, and the two across it 0.49 each on average. These counts move charge from anions to cations, so they compare only between sites with like neighbours, and to about 0.03 electron. In our tests an imbalance of under 0.2 electron followed the gradient poorly.", "Where the asymmetry is near 1, Vzz's sign and axis say little.", "The remaining notes are on the crystal's structure and ground state.", "The lowest calculated mixture of competing phases rests on the fitted energy of V, with which that metal's compounds are usually off by 0.1 eV for each of its atoms, and seldom by over 0.3. Alloys and other metal-rich compounds of V are left out in r²SCAN+U, and one of them might lower the mixture.", "The electrons with a U may settle in several states, and this is the lowest that a search found in this cell."]}, "run_times": {"this_property": ["r²SCAN+U single point with electric field gradients (128 atoms, 144 k-points, spin-polarised): 3.2 min on 32 vCPUs (Intel Xeon).", "r²SCAN+U single point (128 atoms, 144 k-points, spin-polarised): 3.6 min on 32 vCPUs (Intel Xeon).", "Together these used 3.6 vCPU-hours."]}}